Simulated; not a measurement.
{"material": "amorphous In₂O₃", "defect": "Cl in place of O", "method": "These results are calculated by density functional theory, in the hybrid HSE06 unless a key names another functional. The film is modelled by 6 periodic cells, with no surface, which were chosen from 8 for a low energy and a wide gap. First the learned potential PET-MAD-S 1.6 quenched them from the melt at about 60 K/ps, with springs to keep hot anions from pairing. r²SCAN then aged each by keeping whichever of over 100 local disturbances lowered it, and r²SCAN+rVV10 relaxed it to zero stress. Plain r²SCAN then relaxed its atoms once more. Each site is a random O atom of a cell. The film only relaxes about the defect, and isn't melted or annealed with it, so an impurity that was there during growth may be bonded otherwise. Our plane-wave PAW DFT code relaxed each charge at fixed volume and spin, first in r²SCAN (500 eV) from distorted starts and from the neighbouring charges' structures, and then in HSE06 (450 eV) from the best of those, at the k-point (¼, ¼, ¼), with Γ too for the band edges. Spin–orbit coupling and zero-point motion are left out. Charged cells have Kumagai and Oba's correction, and vertical levels that of Gake et al., both in our own code, with the film's dielectric constants from perturbation theory in r²SCAN, at Γ in one to three of its cells.", "known_error": "In our tests, mostly on vacancies, H and main-group guests in oxides and nitrides, a site's thermodynamic level in HSE06 moved by 0.05 eV in VASP at the same structures (root mean square), by 0.2 in a cell four times as large, and by 0.2 with 60% more starts, which moved a mean of six sites by 0.1. Most hardly moved, and a few by 1 eV or more. Those starts moved HSE06's vertical levels by 0.4 eV, and formation energies in both HSE06 and r²SCAN by 0.2, apart from two sites in Si₃N₄. Where we compared them, HSE06's gaps of such cells lay from about 1.5 eV under measured ones (SiO₂ and AlN) to about 1 over (Nb₂O₅), so whether a level near an edge is in a real film's gap isn't settled.", "check_against_measurements": "In HSE06, eleven vertical levels in amorphous oxides were 0.9 eV from measured absorption, photoemission and detrapping energies (root mean square), which misses our bar of 0.6, though an absorption also has the attraction that these leave out. The error in a change was 1.2 eV, against 2.1 for predicting none. HSE06's thermodynamic levels in two silicate glasses failed against redox potentials in melts: under 80% of pairs were in order, and changes were worse than predicting none. A melt compensates each charge and these cells don't, and the errors follow the defect's charge, by about 1 eV for each unit.", "definitions": "A level is the Fermi level at which two relaxed charges are equal in energy, whatever barrier lies between them. A vertical level keeps the atoms of its first charge, and has no attraction between electron and hole. Each method's edges are its own highest filled and lowest empty levels of the same cell with nothing added. They can be tail states, and they and the film's own traps can lie on the miscoordinated atoms that a fast quench leaves. U is the level at which a charge gains an electron less that at which it loses one. It is given only at sites where every carrier is on or beside the defect, so its mean needn't be the difference of the mean levels. A carrier counts as spread if under about half of it lies in a sphere of 15 atoms' volume. So small a cell can't hold a shallow, hydrogen-like state. A state with no unpaired electron is spin-restricted. Each method has its own state of each charge, which is the lowest that it found, except that one with a spread carrier has to be 0.7 eV lower to count, and one with a carrier trapped elsewhere 0.5 eV. Charges that weren't tried can be lower, as the film itself can trap further carriers. A bond is any contact within 0.45 Å of the covalent radii's sum that no third atom bridges at over 80°. Formation energies have the Fermi level at the method's own valence edge, and exchange atoms with Cl₂ molecules and O₂ molecules. They leave out what the glass itself gained, where undoing the defect shows a gain. An atom's spin or share is that in its Voronoi cell.", "charges_tried": ["+1", "0", "−1"], "site": "1 of 6", "place_angstrom": [1.77, 9.74, 2.3], "bonds_of_the_O_that_was_there_in_r2scan": "In at 2.17, In at 2.20, In at 2.26, In at 2.27 Å", "the_host_cells_atoms_by_number_of_bonds_in_r2scan": {"In": {"5": 13, "6": 28, "7": 1}, "O": {"3": 12, "4": 51}}, "structure_before_relaxing_made_from_the_r2scan_host": {"lattice_angstrom": [[11.032, 0.12, -0.12], [0.121, 11.403, -0.137], [-0.122, -0.139, 10.785]], "positions_angstrom": {"In1": [1.84, 6.7, 9.29], "In2": [9.65, 4.87, 6.31], "In3": [7.88, 2.33, 7.94], "In4": [6.54, 10.0, 7.52], "In5": [6.27, 4.1, 5.9], "In6": [9.14, 10.82, 5.7], "In7": [10.49, 5.0, 2.98], "In8": [1.48, 9.78, 8.03], "In9": [4.71, 3.44, 9.56], "In10": [9.07, 2.32, 4.21], "In11": [7.63, 8.54, 10.56], "In12": [1.3, 7.07, 5.53], "In13": [3.9, 9.38, 10.35], "In14": [7.4, 5.58, 8.67], "In15": [5.98, 8.79, 2.44], "In16": [9.4, 11.39, 9.0], "In17": [10.43, 6.89, 0.0], "In18": [6.09, 0.4, -0.04], "In19": [8.51, 10.86, 2.52], "In20": [4.2, 5.75, 4.13], "In21": [5.63, 0.68, 4.68], "In22": [3.38, 11.33, 2.55], "In23": [8.11, 2.72, 0.98], "In24": [0.84, 10.87, 4.02], "In25": [10.73, 3.53, 9.24], "In26": [0.56, 1.65, 6.93], "In27": [2.47, 4.25, 6.71], "In28": [9.64, 7.98, 3.02], "In29": [0.61, 9.61, 0.47], "In30": [5.18, 3.11, 2.17], "In31": [4.46, 6.92, 7.6], "In32": [0.08, 1.75, 1.26], "In33": [7.37, 5.61, 2.56], "In34": [3.83, 9.44, 5.34], "In35": [2.07, 2.82, 3.87], "In36": [2.38, 7.63, 2.38], "In37": [2.73, 0.99, 10.05], "In38": [7.23, 7.51, 5.22], "In39": [3.84, 1.33, 7.13], "In40": [9.63, 8.28, 7.76], "In41": [2.28, 4.39, 0.65], "In42": [5.04, 6.34, 0.45], "O43": [11.32, 8.32, 9.04], "O44": [1.25, 2.34, 10.48], "O45": [8.19, 3.18, 5.94], "O46": [7.68, 1.35, 9.94], "O47": [2.03, 0.44, 7.96], "O48": [2.35, 4.81, 4.66], "O49": [10.49, 6.82, 6.45], "O50": [4.59, 5.3, 6.25], "O51": [3.22, 8.25, 8.75], "O52": [2.76, 11.08, 4.61], "O53": [3.21, 3.07, 8.21], "O54": [5.43, 2.2, 6.05], "O55": [7.74, 0.29, 7.35], "O56": [4.25, 8.27, 1.21], "O57": [9.4, 1.28, 2.34], "O58": [3.17, 7.62, 4.33], "O59": [4.07, -0.02, 0.77], "O60": [2.27, 2.23, 5.83], "O61": [5.77, 9.8, 9.49], "O62": [5.76, 6.7, 9.25], "O63": [0.51, 6.91, 3.53], "O64": [2.31, 6.27, 7.27], "O65": [6.32, 3.76, 8.32], "O66": [4.71, 1.2, 9.24], "O67": [3.56, 5.47, -0.8], "O68": [9.75, 8.83, 0.98], "O69": [7.11, 10.25, 1.09], "O70": [8.75, 7.01, 9.4], "O71": [9.45, 6.16, 1.63], "O72": [8.15, 9.0, 6.35], "O73": [1.39, 7.55, 0.58], "O74": [6.29, 4.51, 0.84], "O75": [9.89, 3.36, 0.29], "O76": [3.86, 2.96, 0.55], "O77": [7.71, 0.51, 4.41], "O78": [5.44, 8.33, 6.4], "O79": [8.49, 3.82, 2.78], "O80": [10.48, 10.32, 7.35], "O81": [6.51, 1.6, 1.68], "O82": [0.45, 3.77, 7.38], "O83": [7.8, 9.0, 3.48], "O84": [1.85, 9.01, 6.16], "O85": [5.81, 4.33, 3.77], "O86": [10.61, 3.81, 4.65], "O87": [10.48, 0.92, 5.24], "O88": [7.49, 5.86, 6.55], "O89": [0.61, 5.17, 10.15], "O90": [10.02, 1.73, 8.23], "O91": [4.06, 1.83, 3.42], "O92": [5.01, 10.98, 6.34], "O93": [8.71, 6.36, 4.12], "O94": [8.34, 9.6, 8.96], "O95": [6.86, 7.3, 1.11], "O96": [2.03, 10.34, 10.03], "O97": [5.9, 6.99, 3.65], "O98": [10.11, 9.96, 3.85], "O99": [1.35, 1.07, 2.79], "O100": [1.04, 3.75, 2.24], "O101": [5.05, 10.3, 3.54], "O102": [3.52, 5.69, 2.01], "O103": [8.98, 4.29, 8.34], "O104": [10.66, 11.5, -0.05], "Cl105": [1.77, 9.74, 2.3]}}, "gap_in_hse06_ev": 2.2, "gap_in_r2scan_ev": 1.18, "levels": [{"charges": "+1/0", "above_valence_edge_in_hse06_ev": null, "below_conduction_edge_in_hse06_ev": null, "notes_on_hse06": ["Here there is no value, as a carrier is spread over the cell at charge 0."]}, {"charges": "0/−1", "above_valence_edge_in_hse06_ev": null, "below_conduction_edge_in_hse06_ev": null, "notes_on_hse06": ["Here there is no value, as a carrier is spread over the cell at charge 0 and −1."]}], "states_in_hse06": [{"charge": "+1", "unpaired_electrons": 0, "lowest_of_the_charges_tried_at_fermi_levels": "throughout the gap", "formation_energy_in_hse06_ev": -0.66, "formation_energy_in_r2scan_ev": 0.14, "correction_included_in_hse06_ev": 0.17, "bonds_of_the_added_Cl": "In at 2.52, In at 2.55, In at 2.57, In at 2.73 Å", "unpaired_electrons_tried_in_either_method": [0], "starts": {"HSE06": 1, "r²SCAN": 7}, "largest_force_ev_per_angstrom": 0.047, "relaxed_positions_of_atoms_that_moved_over_0.15_angstrom": {"In21": [6.08, 0.42, 5.24], "In22": [3.68, 11.76, 2.76], "In24": [0.87, 11.15, 4.18], "In29": [0.5, 9.51, 0.17], "In30": [5.16, 3.31, 2.13], "In35": [1.91, 3.06, 3.88], "In36": [2.39, 7.27, 2.34], "In39": [3.72, 1.31, 7.02], "O48": [2.29, 5.0, 4.75], "O55": [7.52, 0.26, 7.09], "O74": [6.33, 4.65, 0.9], "O77": [7.9, 0.49, 4.37], "O81": [6.41, 1.74, 1.6], "O91": [3.81, 2.34, 3.3], "O92": [4.92, 10.88, 6.52], "O98": [10.26, 10.02, 3.86], "O100": [0.98, 3.89, 2.19], "O101": [5.2, 10.44, 3.68], "O102": [3.59, 5.54, 2.05]}}, {"charge": "0", "unpaired_electrons": 1, "carriers": "some spread over the cell", "bonds_of_the_added_Cl": "In at 2.52, In at 2.56, In at 2.57, In at 2.73 Å", "atoms_with_most_spin": [{"atom": "In4", "spin": 0.02, "from_the_added_atom_angstrom": 7.1, "bonds": "O at 2.11, O at 2.17, O at 2.22, O at 2.26, O at 2.27, O at 2.27 Å"}], "unpaired_electrons_tried_in_either_method": [1], "starts": {"HSE06": 3, "r²SCAN": 12}, "largest_force_ev_per_angstrom": 0.014, "relaxed_positions_of_atoms_that_moved_over_0.15_angstrom": {"In4": [6.51, 9.88, 7.63], "In21": [6.08, 0.41, 5.23], "In22": [3.68, 11.77, 2.76], "In24": [0.88, 11.12, 4.21], "In29": [0.5, 9.51, 0.17], "In30": [5.15, 3.31, 2.13], "In35": [1.88, 3.05, 3.88], "In36": [2.39, 7.25, 2.33], "In39": [3.72, 1.3, 7.01], "O48": [2.29, 5.0, 4.74], "O54": [5.32, 2.15, 5.94], "O55": [7.53, 0.26, 7.1], "O77": [7.9, 0.48, 4.37], "O81": [6.41, 1.74, 1.61], "O91": [3.79, 2.35, 3.3], "O92": [4.92, 10.87, 6.52], "O98": [10.26, 10.01, 3.86], "O100": [0.97, 3.88, 2.18], "O101": [5.2, 10.43, 3.67], "O102": [3.6, 5.52, 2.04]}}, {"charge": "−1", "unpaired_electrons": 0, "carriers": "some spread over the cell", "bonds_of_the_added_Cl": "In at 2.54, In at 2.56, In at 2.58, In at 2.74 Å", "unpaired_electrons_tried_in_either_method": [0, 2], "starts": {"HSE06": 1, "r²SCAN": 18}, "largest_force_ev_per_angstrom": 0.036, "relaxed_positions_of_atoms_that_moved_over_0.15_angstrom": {"In4": [6.51, 9.88, 7.63], "In21": [6.08, 0.4, 5.24], "In22": [3.69, 11.77, 2.77], "In24": [0.89, 11.11, 4.23], "In29": [0.5, 9.51, 0.18], "In30": [5.15, 3.31, 2.14], "In35": [1.88, 3.05, 3.89], "In36": [2.4, 7.24, 2.34], "In39": [3.72, 1.3, 7.02], "O48": [2.29, 5.0, 4.75], "O52": [2.87, 11.18, 4.66], "O54": [5.32, 2.14, 5.94], "O55": [7.52, 0.27, 7.1], "O77": [7.91, 0.48, 4.37], "O81": [6.41, 1.73, 1.62], "O91": [3.78, 2.36, 3.31], "O92": [4.92, 10.87, 6.54], "O98": [10.26, 10.0, 3.87], "O100": [0.97, 3.87, 2.18], "O101": [5.2, 10.42, 3.68], "O102": [3.6, 5.51, 2.05]}}]}